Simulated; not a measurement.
{"formula": "MnBPO", "space_group": "Pmc2_1", "property": "piezoelectric response", "method": {"name": "r²SCAN+U (U = 1.7 eV on Mn), from the Berry phases and stresses of strained cells, the Born charges and the vibrations at Γ, at 0 K", "program": "dft", "known_error": "In our tests of r²SCAN on three crystals like wurtzite, d₃₃ was 2 to 20% from the measured one, and a soft crystal's coefficients, or those whose electrons' and atoms' parts largely cancel, can be much further off; none of those tests was on a magnet or was in r²SCAN+U."}, "notes": ["The coefficients are the independent ones of one domain, in Voigt's notation, with x along a and y in the plane of a and b. e is for a held strain, and d for a free crystal. Both change sign in the inverted crystal.", "HSE06, or a U, can also open a gap in a crystal that is really a metal, and an insulator's response then doesn't apply to it.", "The remaining notes are on the crystal's structure and ground state.", "r²SCAN can give a metal moments that are too large, or that the real one lacks, and can choose the wrong order."], "caution": "Some of these results are doubtful; see the notes after them.", "structure": {"cell": {"a": 3.309, "b": 6.489, "c": 4.649}, "sites": [["Mn", "2a", 0, 0.1471, 0], ["B", "2b", 0.5, 0.3999, 0.4023], ["P", "2a", 0, 0.2335, 0.5047], ["O", "2b", 0.5, 0.4098, 0.0722]], "relaxed_in": "r²SCAN", "starting_structure": "a calculated one from the Open Quantum Materials Database"}, "values": {"largest_longitudinal_e_C_per_m2": null, "largest_longitudinal_d_pC_per_N": null, "largest_shear_d_pC_per_N": null, "size_of_hydrostatic_d_pC_per_N": null, "largest_longitudinal_g_mV_m_per_N": null, "largest_thickness_coupling_k2_percent": null, "largest_shear_thickness_coupling_k2_percent": null, "largest_clamped_film_e31f_C_per_m2": null, "largest_harvesting_figure_GPa": null, "e_C_per_m2": null, "d_pC_per_N": null}, "ground_state": {"method": "r²SCAN", "program": "dft", "energy_above_hull_meV_per_atom": 398, "magnetic_order": "antiferromagnetic"}, "notes_on_the_results": {"notes": ["No reliable coefficients were found. In r²SCAN the gap is under 0.3 eV, so the crystal was relaxed again in r²SCAN+U, with a U of 1.7 eV on Mn. These results are for that crystal, and the structure that is given is the one from which it began. The new cell is 2.4% larger, and its gap on the k-mesh is 0.37 eV. With the atoms free, the lowest eigenvalue of the elastic constants, which counts a shear's constant twice, is −325.7 GPa, and still −296.1 GPa with the vibrations and strains stiffened by their likely error, so in this method the structure is mechanically unstable. The lowest eigenvalue belongs to the strain ε₆, with x along a and y in the plane of a and b. What the strained cells gave in r²SCAN+U follows. Those numbers are for a cell that is held in this shape, and don't count as results. Elastic constants, with the atoms free and no field: C₁₁ = 168, C₁₂ = 30.5, C₁₃ = 61.4, C₂₂ = 146, C₂₃ = 109, C₃₃ = 247, C₄₄ = 77.0, C₅₅ = 45.6 and C₆₆ = −163 GPa. Piezoelectric stress coefficients, with x along a and y in the plane of a and b: e₁₅ = 0.22, e₂₄ = −0.37, e₃₁ = −0.35, e₃₂ = −0.10 and e₃₃ = 0.42 C/m².", "The crystal has no gap in r²SCAN, and a separate run found one of 0.51 eV in HSE06.", "The remaining notes are on the crystal's structure and ground state.", "The ground state's bands, in r²SCAN, touch or overlap only slightly, and that functional can close a real gap."]}, "run_times": {"this_property": ["r²SCAN+U single point, 4 runs (16 atoms, spin-polarised): from 8 s (24 k-points, light settings) to 15 s (48 k-points) on 4 vCPUs (AMD EPYC), summing to 49 s.", "r²SCAN+U single point (16 atoms, 192 k-points, spin-polarised): 12 s on 16 vCPUs (AMD EPYC).", "r²SCAN+U search for the lowest filling of the orbitals, 2 runs (16 atoms, spin-polarised, light settings): 15 s (24 k-points) and 16 s (3×3×3 k-mesh) on 4 vCPUs (AMD EPYC).", "r²SCAN+U relaxation (16 atoms, 120 k-points, spin-polarised, 7 steps): 17 s on 16 vCPUs (AMD EPYC).", "r²SCAN+U single point with band energies, 3 runs (16 atoms, 192 k-points, spin-polarised): from 12 s (bands at 18 k-points) to 33 s (bands at 119 k-points) on 16 vCPUs (AMD EPYC), summing to 57 s.", "r²SCAN+U finite-difference Γ-point phonons with their ground state (16 atoms, 120 k-points, spin-polarised): 3.0 min on 16 vCPUs (AMD EPYC).", "r²SCAN+U single point with Berry-phase polarisation, 24 runs (16 atoms, spin-polarised): from 16 s to 50 s (both of those: 288 k-points) on 16 vCPUs (AMD EPYC), summing to 14 min.", "HSE06 single point (16 atoms, 48 k-points, spin-polarised): 3.3 min on 16 vCPUs (AMD EPYC).", "HSE06 DFPT permittivity and Born charges with their ground state (16 atoms, 48 k-points, further k-points of its own for the field's response, spin-polarised): 8.2 min on 32 vCPUs (AMD EPYC).", "Together these used 10 vCPU-hours."]}}